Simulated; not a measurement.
{"series": "Exchange of hydroxide, oxide or water for Cl⁻, and a proton, to give M(IV) with 1 × chloride, at a net charge of −2", "what_changes": "the element M", "about": "These values are gathered from the members' own records, and the series may have further members that aren't given here. A pair of members is compared in the methods that have both. The methods disagree on it if two put it in opposite orders, each by more than any stated margin, and it's otherwise too close to tell if one is within that margin. Signs are counted likewise. A percentage is null where the mean size is within the margin. Agreement between methods doesn't show that they're right.", "quantities": [{"quantity": "log₁₀ K of exchange, with 12 outer waters", "methods_and_checks": ["Single points in def2-TZVPD and SMD water, with any CCSD(T) in a local approximation (DLPNO) and near its basis limit, on B3LYP-D4's structures and vibrations of the lowest forms that a learned potential proposed, at 25 °C. Any CCSD(T) has ωB97M-V's outer waters. All methods share their arrangements, which scatter by about 6 kJ/mol a solute, so small differences between members may be chance. We found too few measured constants of this sort to check it. As a rough guide, this is the check of our binding constants. Against 553 binding constants that were measured, or follow from measured constants, ωB97M-V's values with 12 outer waters were 2.5 powers of ten off on average (50% of their mean size), with a mean error of +1.8.", {"for": ["Ti"], "about": "The local approximation can err more for a metal's oxo ions than for other species. On seven such reactions it was within 0.04 eV of canonical CCSD(T) for four, and off by 1.0, 2.2 and 2.3 powers of ten for the rest, the last being for HMnO₄'s pKa with no outer waters, which it puts at −2.0 against the canonical −4.3 (about 50% off)."}], "members": [{"member": "Ti", "note": "[TiO(OH)₄]²⁻ + Cl⁻ + H⁺ ⇌ [TiO₂Cl(OH)]²⁻ + 2 H₂O.", "ωB97M-V": 0.2, "PBE0-D3(BJ)": 2.5, "r²SCAN-D4": 0.5, "CCSD(T)": 3.3}, {"member": "Sn", "note": "[Sn(OH)₆]²⁻ + Cl⁻ + H⁺ ⇌ [SnCl(OH)₅]²⁻ + H₂O.", "ωB97M-V": 6.0, "PBE0-D3(BJ)": 5.5, "r²SCAN-D4": 4.6, "CCSD(T)": 7.1}, {"member": "Hf", "note": "[Hf(OH)₆]²⁻ + Cl⁻ + H⁺ ⇌ [HfCl(OH)₅]²⁻ + H₂O. Its record lists a doubt.", "ωB97M-V": 5.5, "PBE0-D3(BJ)": 5.0, "r²SCAN-D4": 3.9, "CCSD(T)": 6.7}, {"member": "Pt", "note": "[Pt(OH)₆]²⁻ + Cl⁻ + H⁺ ⇌ [PtCl(OH)₅]²⁻ + H₂O.", "ωB97M-V": 6.3, "PBE0-D3(BJ)": 5.5, "r²SCAN-D4": 4.4, "CCSD(T)": 8.2}], "agreement": {"margin": 0.5, "all methods": {"on_each_member's_sign": {"agree": 3, "disagree": 0, "too_close_to_tell": 1}, "on_each_pair's_order": {"agree": 3, "disagree": 0, "too_close_to_tell": 3}}, "PBE0-D3(BJ) against ωB97M-V": {"on_each_member's_sign": {"agree": 3, "disagree": 0, "too_close_to_tell": 1}, "on_each_pair's_order": {"agree": 3, "disagree": 0, "too_close_to_tell": 3}, "mean_difference": 0.125, "mean_absolute_difference_as_percent_of_the_mean_size": 22.8, "mean_absolute_difference_in_changes_between_members_as_percent_of_their_mean_size": 49.5}, "r²SCAN-D4 against ωB97M-V": {"on_each_member's_sign": {"agree": 3, "disagree": 0, "too_close_to_tell": 1}, "on_each_pair's_order": {"agree": 3, "disagree": 0, "too_close_to_tell": 3}, "mean_difference": -1.15, "mean_absolute_difference_as_percent_of_the_mean_size": 28.9, "mean_absolute_difference_in_changes_between_members_as_percent_of_their_mean_size": 36.2}, "CCSD(T) against ωB97M-V": {"on_each_member's_sign": {"agree": 3, "disagree": 0, "too_close_to_tell": 1}, "on_each_pair's_order": {"agree": 4, "disagree": 0, "too_close_to_tell": 2}, "mean_difference": 1.82, "mean_absolute_difference_as_percent_of_the_mean_size": 40.6, "mean_absolute_difference_in_changes_between_members_as_percent_of_their_mean_size": 35.6}}}, {"quantity": "log₁₀ K of exchange, with no outer waters", "methods_and_checks": ["Single points in def2-TZVPD and SMD water, with any CCSD(T) in a local approximation (DLPNO) and near its basis limit, on B3LYP-D4's structures and vibrations of the lowest forms that a learned potential proposed, at 25 °C. Each species' form was chosen by ωB97M-V, allowing for outer waters, and so needn't be its lowest without them, or in another method. We found too few measured constants of this sort to check it. As a rough guide, this is the check of our binding constants. Against 553 binding constants that were measured, or follow from measured constants, ωB97M-V's values with no outer waters were 9.3 powers of ten off on average (185% of their mean size), with a mean error of +9.3.", {"for": ["Ti"], "about": "The local approximation can err more for a metal's oxo ions than for other species. On seven such reactions it was within 0.04 eV of canonical CCSD(T) for four, and off by 1.0, 2.2 and 2.3 powers of ten for the rest, the last being for HMnO₄'s pKa with no outer waters, which it puts at −2.0 against the canonical −4.3 (about 50% off)."}], "members": [{"member": "Ti", "note": "[TiO(OH)₄]²⁻ + Cl⁻ + H⁺ ⇌ [TiO₂Cl(OH)]²⁻ + 2 H₂O.", "ωB97M-V": 8.1, "PBE0-D3(BJ)": 12.6, "r²SCAN-D4": 10.6, "LC-ωPBE-D3(BJ)": 12.4, "CCSD(T)": 12.9}, {"member": "Sn", "note": "[Sn(OH)₆]²⁻ + Cl⁻ + H⁺ ⇌ [SnCl(OH)₅]²⁻ + H₂O.", "ωB97M-V": 12.9, "PBE0-D3(BJ)": 16.4, "r²SCAN-D4": 14.9, "LC-ωPBE-D3(BJ)": 15.9, "CCSD(T)": 15.6}, {"member": "Hf", "note": "[Hf(OH)₆]²⁻ + Cl⁻ + H⁺ ⇌ [HfCl(OH)₅]²⁻ + H₂O. Its record lists a doubt.", "ωB97M-V": 13.4, "PBE0-D3(BJ)": 16.9, "r²SCAN-D4": 15.5, "LC-ωPBE-D3(BJ)": 16.7, "CCSD(T)": 16.2}, {"member": "Pt", "note": "[Pt(OH)₆]²⁻ + Cl⁻ + H⁺ ⇌ [PtCl(OH)₅]²⁻ + H₂O.", "ωB97M-V": 14.3, "PBE0-D3(BJ)": 17.7, "r²SCAN-D4": 16.5, "LC-ωPBE-D3(BJ)": 17.2, "CCSD(T)": 17.9}], "agreement": {"margin": 0.5, "all methods": {"on_each_member's_sign": {"agree": 4, "disagree": 0}, "on_each_pair's_order": {"agree": 4, "disagree": 0, "too_close_to_tell": 2}}, "PBE0-D3(BJ) against ωB97M-V": {"on_each_member's_sign": {"agree": 4, "disagree": 0}, "on_each_pair's_order": {"agree": 5, "disagree": 0, "too_close_to_tell": 1}, "mean_difference": 3.72, "mean_absolute_difference_as_percent_of_the_mean_size": 30.6, "mean_absolute_difference_in_changes_between_members_as_percent_of_their_mean_size": 17.3}, "r²SCAN-D4 against ωB97M-V": {"on_each_member's_sign": {"agree": 4, "disagree": 0}, "on_each_pair's_order": {"agree": 5, "disagree": 0, "too_close_to_tell": 1}, "mean_difference": 2.2, "mean_absolute_difference_as_percent_of_the_mean_size": 18.1, "mean_absolute_difference_in_changes_between_members_as_percent_of_their_mean_size": 8.4}, "LC-ωPBE-D3(BJ) against ωB97M-V": {"on_each_member's_sign": {"agree": 4, "disagree": 0}, "on_each_pair's_order": {"agree": 4, "disagree": 0, "too_close_to_tell": 2}, "mean_difference": 3.37, "mean_absolute_difference_as_percent_of_the_mean_size": 27.7, "mean_absolute_difference_in_changes_between_members_as_percent_of_their_mean_size": 23.6}, "CCSD(T) against ωB97M-V": {"on_each_member's_sign": {"agree": 4, "disagree": 0}, "on_each_pair's_order": {"agree": 5, "disagree": 0, "too_close_to_tell": 1}, "mean_difference": 3.47, "mean_absolute_difference_as_percent_of_the_mean_size": 28.5, "mean_absolute_difference_in_changes_between_members_as_percent_of_their_mean_size": 37.2}}}, {"quantity": "the product's shortest bond from the centre to that ligand, in Å", "methods_and_checks": ["B3LYP-D4 in C-PCM water, with no outer waters. Each species' form was chosen by ωB97M-V, allowing for outer waters, and so needn't be its lowest without them, or in another method."], "members": [{"member": "Ti", "note": "In [TiO₂Cl(OH)]²⁻.", "B3LYP-D4": 2.389}, {"member": "Sn", "note": "In [SnCl(OH)₅]²⁻.", "B3LYP-D4": 2.584}, {"member": "Hf", "note": "In [HfCl(OH)₅]²⁻.", "B3LYP-D4": 2.704}, {"member": "Pt", "note": "In [PtCl(OH)₅]²⁻.", "B3LYP-D4": 2.386}]}]}